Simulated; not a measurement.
{"formula": "HoScO2Se", "space_group": "P2_1/m", "property": "refractive index and optical absorption", "method": {"name": "r²SCAN by independent particles, moved to HSE06's gap, without excitons, local fields, phonons or spin–orbit coupling", "program": "our DFT code", "known_error": "We have no test with 4f electrons held in the core, and in our tests on 54 other crystals with direct gaps over 1.2 eV, it missed the refractive index measured below the gap by 3% on average."}, "notes": ["The 4f electrons of Ho are held in the core, so every transition from or to them is missing, and the real crystal can absorb light below these onsets.", "The onsets share the error of HSE06's gap. In our tests on six semiconductors with 4f electrons in the core, HSE06's gap was narrower than the measured one, mostly an edge of absorption, by 0.35 eV on average and by up to 0.6.", "Coordinates of k are in the reciprocal axes of the conventional cell.", "The remaining notes are on the crystal's structure and ground state.", "Ho is calculated as trivalent, with its 4f electrons held in the core, so their moment and levels are left out. Its PAW file is pslibrary's, regenerated with an added f projector that was set by agreement with VASP.", "The gap in r²SCAN is usually too narrow, but the 4f levels that are left out, above all Pr's and Tb's, can really lie inside a wide gap, and make the real one narrower still."], "structure": {"cell": {"a": 6.332, "b": 3.913, "c": 7.283, "beta": 110.17}, "sites": [["Ho", "2e", 0.1867, 0.25, 0.4325], ["Sc", "2e", 0.1584, 0.25, 0.9253], ["O", "2e", 0.9719, 0.25, 0.1062], ["O", "2e", 0.9852, 0.25, 0.6317], ["Se", "2e", 0.5348, 0.25, 0.2554]], "relaxed_in": "r²SCAN", "starting_structure": "a calculated one from the Alexandria database"}, "values": {"refractive_index_at_long_wavelengths": 2.28, "electronic_permittivity": 5.22, "refractive_index_at_589_nm": 2.38, "refractive_index_at_589_nm_by_polarisation": {"nearly perpendicular to the bc plane": 2.31, "along b": 2.35, "at 4° from c": 2.49}, "birefringence_at_long_wavelengths": 0.142, "birefringence_at_589_nm": 0.175, "abbe_number": 18, "onset_of_direct_absorption_at_1_per_μm_eV": 3.8, "onset_above_band_gap_eV": 0.54, "onset_of_direct_absorption_at_10_per_μm_eV": 4.36, "direct_absorption_at_589_nm_per_μm": 0, "efficiency_of_an_ideal_solar_cell_0.5_μm_thick_by_direct_absorption_percent": 0.2}, "ground_state": {"method": "r²SCAN", "program": "our DFT code", "energy_above_hull_meV_per_atom": 0, "magnetic_order_without_4f_moments": "none"}, "notes_on_the_results": {"notes": ["Every transition is moved up by 0.47 eV, which makes the least direct gap 3.79 eV, as in HSE06. The band gap in HSE06 is 3.27 eV, and without phonons nothing is absorbed between the two.", "The transition across r²SCAN's least direct gap, at the zone-boundary point k = (0.5, 0, 0), is allowed: its Kane energy 2|p|²/m is 1.26 eV, as a mean over polarisations.", "Some polarisation reaches 1 per μm at 3.79 eV, and at 4.17 eV all of them do, a spread of 0.38 eV. The first polarisation lies along b and the last at 15° from a, 90° apart.", "Up to 11 eV, the mean ε₂, smoothed by 0.1 eV, has peaks of 6.7 at 4.7 eV, 7.1 at 5.2 eV and 6.0 at 9.0 eV."]}, "run_times": {"this_property": ["Our DFT code, HSE06 single point with band energies (10 atoms, 54 k-points, bands at 7 k-points): 87 s on 16 vCPUs (Intel Xeon).", "Our DFT code, r²SCAN single point with independent-particle optics (10 atoms, 100 k-points, 50-point k-mesh for the optics, 105 bands, k·p interpolation between the k-points): 63 s on 4 vCPUs (Intel Xeon).", "Our DFT code, r²SCAN single point with independent-particle optics (10 atoms, 100 k-points, 1 k-point for the optics, 38 empty bands): 15 s on 4 vCPUs (Intel Xeon).", "Together these used 28 vCPU-minutes."]}}